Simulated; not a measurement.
{"pair": "Ir–Pb", "atomic_numbers": [77, 82], "series": ["Short-range repulsion between Ir and another atom", "Short-range repulsion between Pb and another atom"], "about": "The energy of two neutral atoms as they're pushed together, over that of the separate atoms in the same method. It sets how an ion scatters and slows in plasma etching, sputtering and implantation. Each value is that of the lowest electronic state found with the nuclei at rest. A real collision can be too fast to stay in that state, and can eject electrons, and in a solid the neighbours change the last few eV.", "method": "All-electron calculations in PySCF, spin-unrestricted, with scalar relativity (spin-free X2C), Gaussian nuclei, density fitting and no spin–orbit coupling. The basis is Dyall's uncontracted all-electron triple-zeta one, to which we added even-tempered diffuse functions, and d and f functions in its gaps. It has no counterpoise correction. Of the functionals, r²SCAN is the main one, and only ωB97M-V has a term for dispersion.", "search": "At each distance r²SCAN searched the spins and the numbers of filled σ, π, δ and φ orbitals, in the like double-zeta basis, with real orbitals and the symmetry C2v. It moved one electron at a time, tried the neighbouring distances' configurations and orbitals, and tried opposite spins on the two atoms. The other methods ranked up to twelve of its configurations within 2 eV of its lowest, in that basis. Its own lowest few and each of theirs were then run in the triple-zeta basis, where each method gives its lowest. They all start from r²SCAN's orbitals, so they can miss a state that it puts higher or lacks, as where Hartree–Fock would part the two spins further, or slide into another of the same symmetry. No solution's stability was tested, so one may be a saddle point, and too high. For each free atom, up to eight within 2 eV were run in every method. A d-block atom was also run from every high-spin filling of its s and d orbitals, and of their hybrids. Under about 100 eV, Hartree–Fock then made a like search of its own for the pair, and gives the lower of its two results. MP2 and CCSD(T) weren't run on that search's states.", "correlated_methods": "CCSD(T) is unrestricted MP2 in the triple-zeta basis, plus the difference between CCSD(T) and MP2 in the double-zeta one, without its highest empty orbitals. For the pair it's the lowest over the configurations that are lowest in r²SCAN, ωB97M-V or MP2. A run with an amplitude over 0.6 has broken down, and isn't counted, for the pair or for an atom. CCSD(T) also needs the same Hartree–Fock determinant in both bases. So under 100 eV it isn't given where a jump in the difference between their MP2 correlation energies suggests otherwise, as at about 0.2% of points. MP2 and CCSD(T) correlate the outer 23 of the 159 electrons, and are given only at distances where a gap still lies between those and the rest. In MP2 tests of four heavy pairs that freeze shallow shells, that raised the repulsion by up to 4% at 20 to 110 eV, and by up to 16% at a few eV.", "formulas": "ZBL, Kr–C and Molière aren't calculations of this pair. They're the general screened Coulomb formulas that simulators of sputtering and implantation use, with the last two on Firsov's screening length, as in SDTrimSP's manual (Mutzke et al., report IPP 2019-02).", "numerical_checks": "A sample of 89 pairs was searched again, about twice as widely. Atoms with open d shells are the hardest to search, and there is one such atom in 39 of those pairs, and two in 14. Of the sample's 1845 distances, the second search was over 0.05 eV lower at 5 (at worst by 0.08 eV, for Mg–La at 2.2 Å, or 4% of its energy of 2.11 eV), and the first at 4 (at worst by 0.12 eV, for Br–Zr at 2 Å, or 7.1% of its energy of -1.67 eV). At 24 test geometries of 12 pairs, a much finer grid, exact integrals on the same density, and dropping fewer nearly dependent functions each moved r²SCAN's repulsion by at most 0.004 eV, and at most 0.7%.", "lab_check": "This sort of pair hasn't been checked against measurements, which we have only for pairs of noble gases. Pairs of noble gases missed our check against 26 curves of 14 pairs, which were fitted to the scattering of fast beams between 1954 and 1974, and mostly come from one review (Leonas, Sov. Phys. Usp. 15, 266 (1973)). At the middles of those curves, from 0.4 to 78 eV, r²SCAN's closest approach is off by a mean 5.4% (the mark was 5%, the signed mean is +3.7% and the worst 13%), CCSD(T)'s by 5.4% and the ZBL formula's by 9.7%. In its changes between pairs, of a mean 0.61 Å, r²SCAN is off by 21% (the mark was a third), with the right sign in 219 of the 222 over 0.1 Å.", "doubts": ["All the methods lack spin–orbit coupling, which is strong in Ir and Pb. In rough tests of six pairs with W, Pt, Pb or Bi (smeared r²SCAN without spin, in the double-zeta basis), it raised the repulsion by 8 to 48% at 2 to 5 eV, and moved it by up to 5% near 35 eV, and by at most 0.6% over 200 eV. So the last few eV are probably too low, and the free atom's spin needn't be the real one's.", "Some of these results are doubtful; see the notes after them."], "free_atoms_in_r²SCAN": {"Ir": {"spin": 3, "highest_filled_level_eV": -5.71}, "Pb": {"spin": 2, "highest_filled_level_eV": -4.2}}, "energies_eV": [{"distance_Å": 0.45, "r²SCAN": 8218.6, "LDA": 8196.7, "PBE0": 8212.6, "ωB97M-V": 8217.1, "Hartree–Fock": 8229.0, "MP2": 8221.9, "CCSD(T)": 8223.3, "ZBL": 9515.6, "Kr–C": 7708.8, "Molière": 9937.3}, {"distance_Å": 0.5, "r²SCAN": 5708.2, "LDA": 5690.8, "PBE0": 5702.8, "ωB97M-V": 5706.2, "Hartree–Fock": 5711.9, "ZBL": 6803.8, "Kr–C": 5417.2, "Molière": 7173.2}, {"distance_Å": 0.6, "r²SCAN": 2983.2, "LDA": 2970.3, "PBE0": 2979.8, "ωB97M-V": 2982.1, "Hartree–Fock": 2987.2, "ZBL": 3667.6, "Kr–C": 2822.5, "Molière": 3855.0}, {"distance_Å": 0.7, "r²SCAN": 1677.1, "LDA": 1667.0, "PBE0": 1674.8, "ωB97M-V": 1676.6, "Hartree–Fock": 1681.9, "ZBL": 2085.0, "Kr–C": 1549.8, "Molière": 2133.5}, {"distance_Å": 0.8, "r²SCAN": 984.1, "LDA": 976.1, "PBE0": 982.6, "ωB97M-V": 984.0, "Hartree–Fock": 989.3, "ZBL": 1234.0, "Kr–C": 882.4, "Molière": 1205.7}, {"distance_Å": 0.9, "r²SCAN": 597.9, "LDA": 591.4, "PBE0": 596.9, "ωB97M-V": 597.9, "Hartree–Fock": 603.1, "ZBL": 754.6, "Kr–C": 515.4, "Molière": 692.3}, {"distance_Å": 1.0, "r²SCAN": 374.6, "LDA": 369.0, "PBE0": 373.9, "ωB97M-V": 374.7, "Hartree–Fock": 379.9, "MP2": 376.1, "CCSD(T)": 377.0, "ZBL": 474.5, "Kr–C": 306.6, "Molière": 402.4}, {"distance_Å": 1.1, "r²SCAN": 239.8, "LDA": 234.9, "PBE0": 239.4, "ωB97M-V": 240.0, "Hartree–Fock": 244.9, "MP2": 240.9, "CCSD(T)": 241.9, "ZBL": 305.9, "Kr–C": 184.9, "Molière": 236.3}, {"distance_Å": 1.2, "r²SCAN": 154.9, "LDA": 150.6, "PBE0": 154.7, "ωB97M-V": 155.4, "Hartree–Fock": 160.4, "MP2": 155.3, "CCSD(T)": 156.7, "ZBL": 201.6, "Kr–C": 112.7, "Molière": 139.9}, {"distance_Å": 1.3, "r²SCAN": 100.3, "LDA": 96.51, "PBE0": 100.3, "ωB97M-V": 100.9, "Hartree–Fock": 106.1, "MP2": 100.2, "CCSD(T)": 101.7, "ZBL": 135.6, "Kr–C": 69.26, "Molière": 83.44}, {"distance_Å": 1.4, "r²SCAN": 64.71, "LDA": 61.32, "PBE0": 64.82, "ωB97M-V": 65.48, "Hartree–Fock": 70.62, "MP2": 64.46, "CCSD(T)": 65.79, "ZBL": 92.81, "Kr–C": 42.85, "Molière": 50.05}, {"distance_Å": 1.5, "r²SCAN": 40.7, "LDA": 37.71, "PBE0": 40.9, "ωB97M-V": 41.52, "Hartree–Fock": 46.41, "MP2": 40.11, "CCSD(T)": 41.5, "ZBL": 64.57, "Kr–C": 26.65, "Molière": 30.17}, {"distance_Å": 1.6, "r²SCAN": 24.98, "LDA": 22.29, "PBE0": 25.22, "ωB97M-V": 25.78, "Hartree–Fock": 30.45, "MP2": 24.2, "CCSD(T)": 25.55, "ZBL": 45.57, "Kr–C": 16.66, "Molière": 18.27}, {"distance_Å": 1.8, "r²SCAN": 8.06, "LDA": 5.71, "PBE0": 8.259, "ωB97M-V": 8.652, "Hartree–Fock": 12.71, "MP2": 6.732, "CCSD(T)": 8.199, "ZBL": 23.51, "Kr–C": 6.586, "Molière": 6.777}, {"distance_Å": 2.0, "r²SCAN": 0.22, "LDA": -1.67, "PBE0": 0.481, "ωB97M-V": 0.881, "Hartree–Fock": 4.406, "MP2": -0.483, "CCSD(T)": 0.509, "ZBL": 12.59, "Kr–C": 2.637, "Molière": 2.545}, {"distance_Å": 2.2, "r²SCAN": -2.839, "LDA": -4.553, "PBE0": -2.547, "ωB97M-V": -2.149, "Hartree–Fock": 0.996, "MP2": -2.833, "CCSD(T)": -2.489, "ZBL": 6.923, "Kr–C": 1.066, "Molière": 0.965}, {"distance_Å": 2.4, "r²SCAN": -3.664, "LDA": -5.259, "PBE0": -3.348, "ωB97M-V": -2.921, "Hartree–Fock": -0.282, "MP2": -3.402, "CCSD(T)": -3.263, "ZBL": 3.883, "Kr–C": 0.435, "Molière": 0.369}], "closest_approach": {"about": "The turning point of a head-on collision with that energy in the centre-of-mass frame, by interpolating each method's energies.", "values": [{"energy_eV": 1, "distance_Å": {"r²SCAN": 1.969, "LDA": 1.906, "PBE0": 1.978, "ωB97M-V": 1.995, "Hartree–Fock": 2.2, "MP2": 1.937, "CCSD(T)": 1.979, "ZBL": 2.888, "Kr–C": 2.214, "Molière": 2.193}, "formulas'_errors_in_%_of_r²SCAN's_distance": {"ZBL": 46.7, "Kr–C": 12.5, "Molière": 11.4}, "of_the_methods_but_Hartree–Fock": {"spread_in_%_of_r²SCAN's_distance": 4.5, "against_ZBL": "all stop the atoms closer together"}}, {"energy_eV": 3, "distance_Å": {"r²SCAN": 1.907, "LDA": 1.856, "PBE0": 1.914, "ωB97M-V": 1.925, "Hartree–Fock": 2.062, "MP2": 1.879, "CCSD(T)": 1.913, "ZBL": 2.491, "Kr–C": 1.972, "Molière": 1.966}, "formulas'_errors_in_%_of_r²SCAN's_distance": {"ZBL": 30.6, "Kr–C": 3.4, "Molière": 3.1}, "of_the_methods_but_Hartree–Fock": {"spread_in_%_of_r²SCAN's_distance": 3.6, "against_ZBL": "all stop the atoms closer together"}}, {"energy_eV": 10, "distance_Å": {"r²SCAN": 1.767, "LDA": 1.73, "PBE0": 1.77, "ωB97M-V": 1.777, "Hartree–Fock": 1.849, "MP2": 1.746, "CCSD(T)": 1.77, "ZBL": 2.076, "Kr–C": 1.71, "Molière": 1.721}, "formulas'_errors_in_%_of_r²SCAN's_distance": {"ZBL": 17.5, "Kr–C": -3.3, "Molière": -2.6}, "of_the_methods_but_Hartree–Fock": {"spread_in_%_of_r²SCAN's_distance": 2.6, "against_ZBL": "all stop the atoms closer together"}}, {"energy_eV": 30, "distance_Å": {"r²SCAN": 1.563, "LDA": 1.545, "PBE0": 1.565, "ωB97M-V": 1.569, "Hartree–Fock": 1.603, "MP2": 1.559, "CCSD(T)": 1.568, "ZBL": 1.725, "Kr–C": 1.475, "Molière": 1.501}, "formulas'_errors_in_%_of_r²SCAN's_distance": {"ZBL": 10.3, "Kr–C": -5.6, "Molière": -4.0}, "of_the_methods_but_Hartree–Fock": {"spread_in_%_of_r²SCAN's_distance": 1.5, "against_ZBL": "all stop the atoms closer together"}}, {"energy_eV": 100, "distance_Å": {"r²SCAN": 1.301, "LDA": 1.292, "PBE0": 1.301, "ωB97M-V": 1.302, "Hartree–Fock": 1.315, "MP2": 1.3, "CCSD(T)": 1.304, "ZBL": 1.38, "Kr–C": 1.224, "Molière": 1.265}, "formulas'_errors_in_%_of_r²SCAN's_distance": {"ZBL": 6.1, "Kr–C": -5.9, "Molière": -2.7}, "of_the_methods_but_Hartree–Fock": {"spread_in_%_of_r²SCAN's_distance": 0.9, "against_ZBL": "all stop the atoms closer together"}}, {"energy_eV": 300, "distance_Å": {"r²SCAN": 1.049, "LDA": 1.045, "PBE0": 1.049, "ωB97M-V": 1.049, "Hartree–Fock": 1.053, "MP2": 1.051, "CCSD(T)": 1.052, "ZBL": 1.105, "Kr–C": 1.004, "Molière": 1.055}, "formulas'_errors_in_%_of_r²SCAN's_distance": {"ZBL": 5.3, "Kr–C": -4.3, "Molière": 0.5}, "of_the_methods_but_Hartree–Fock": {"spread_in_%_of_r²SCAN's_distance": 0.6, "against_ZBL": "all stop the atoms closer together"}}, {"energy_eV": 1000, "distance_Å": {"r²SCAN": 0.797, "LDA": 0.795, "PBE0": 0.797, "ωB97M-V": 0.797, "Hartree–Fock": 0.798, "ZBL": 0.842, "Kr–C": 0.777, "Molière": 0.833}, "formulas'_errors_in_%_of_r²SCAN's_distance": {"ZBL": 5.7, "Kr–C": -2.5, "Molière": 4.6}, "of_the_methods_but_Hartree–Fock": {"spread_in_%_of_r²SCAN's_distance": 0.2, "against_ZBL": "all stop the atoms closer together"}}, {"energy_eV": 3000, "distance_Å": {"r²SCAN": 0.599, "LDA": 0.598, "PBE0": 0.599, "ωB97M-V": 0.599, "Hartree–Fock": 0.599, "ZBL": 0.635, "Kr–C": 0.59, "Molière": 0.642}, "formulas'_errors_in_%_of_r²SCAN's_distance": {"ZBL": 5.9, "Kr–C": -1.5, "Molière": 7.1}, "of_the_methods_but_Hartree–Fock": {"spread_in_%_of_r²SCAN's_distance": 0.1, "against_ZBL": "all stop the atoms closer together"}}]}, "momentum_transfer_cross_section": {"about": "The classical scattering integral of 1 − cos θ over the impact area, at that energy in the centre-of-mass frame, by our own quadrature. A calculated curve counts only where it's positive, so the pair's attraction is left out. The nuclear stopping is the energy that the moving atom loses to one at rest, integrated over the impact area, and so is that area times half its loss in a head-on collision. It's for the elements' mean masses, and leaves out electronic stopping.", "values": [{"energy_eV": 100, "area_Å²": {"r²SCAN": 6.03, "LDA": 5.94, "PBE0": 6.03, "ωB97M-V": 6.05, "Hartree–Fock": 6.17, "MP2": 6.03, "CCSD(T)": 6.06, "ZBL": 6.81, "Kr–C": 5.25, "Molière": 5.54}, "formulas'_errors_in_%_of_r²SCAN's_area": {"ZBL": 13.1, "Kr–C": -12.9, "Molière": -8.0}, "nuclear_stopping": {"Ir on Pb": {"energy_in_the_laboratory_eV": 193, "eV_Å²": {"r²SCAN": 580.0, "ZBL": 656.0}}, "Pb on Ir": {"energy_in_the_laboratory_eV": 208, "eV_Å²": {"r²SCAN": 625.0, "ZBL": 707.0}}}}, {"energy_eV": 300, "area_Å²": {"r²SCAN": 4.03, "LDA": 4.0, "PBE0": 4.03, "ωB97M-V": 4.03, "Hartree–Fock": 4.06, "MP2": 4.04, "CCSD(T)": 4.05, "ZBL": 4.43, "Kr–C": 3.61, "Molière": 3.93}, "formulas'_errors_in_%_of_r²SCAN's_area": {"ZBL": 9.8, "Kr–C": -10.5, "Molière": -2.5}, "nuclear_stopping": {"Ir on Pb": {"energy_in_the_laboratory_eV": 578, "eV_Å²": {"r²SCAN": 1160.0, "ZBL": 1280.0}}, "Pb on Ir": {"energy_in_the_laboratory_eV": 623, "eV_Å²": {"r²SCAN": 1250.0, "ZBL": 1380.0}}}}, {"energy_eV": 1000, "area_Å²": {"r²SCAN": 2.38, "LDA": 2.37, "PBE0": 2.37, "ωB97M-V": 2.38, "Hartree–Fock": 2.38, "ZBL": 2.63, "Kr–C": 2.23, "Molière": 2.53}, "formulas'_errors_in_%_of_r²SCAN's_area": {"ZBL": 10.7, "Kr–C": -6.2, "Molière": 6.3}, "nuclear_stopping": {"Ir on Pb": {"energy_in_the_laboratory_eV": 1928, "eV_Å²": {"r²SCAN": 2290.0, "ZBL": 2530.0}}, "Pb on Ir": {"energy_in_the_laboratory_eV": 2078, "eV_Å²": {"r²SCAN": 2470.0, "ZBL": 2730.0}}}}, {"energy_eV": 3000, "area_Å²": {"r²SCAN": 1.38, "LDA": 1.37, "PBE0": 1.38, "ωB97M-V": 1.38, "Hartree–Fock": 1.38, "ZBL": 1.54, "Kr–C": 1.33, "Molière": 1.56}, "formulas'_errors_in_%_of_r²SCAN's_area": {"ZBL": 11.8, "Kr–C": -3.6, "Molière": 13.0}, "nuclear_stopping": {"Ir on Pb": {"energy_in_the_laboratory_eV": 5783, "eV_Å²": {"r²SCAN": 3980.0, "ZBL": 4450.0}}, "Pb on Ir": {"energy_in_the_laboratory_eV": 6234, "eV_Å²": {"r²SCAN": 4290.0, "ZBL": 4790.0}}}}]}, "electronic_states": {"about": "In r²SCAN. The screening is the energy as a share of the bare nuclei's repulsion. The spin is the excess of electrons with one spin over those with the other, or 2S. Where S² is well over S(S + 1), the determinant mixes several spin states, and its spin needn't be the true ground state's. Other methods' spins are given where their lowest configuration's differs. A dipole is positive if the second atom's end is. The next configuration's energy is over the lowest's, and is given only where one that was run lies within 1 eV. It has to differ in its numbers of σ, π, δ or φ electrons, or of doubly filled orbitals.", "values": [{"distance_Å": 0.45, "screening": 0.0407, "electrons": "53 σ, 64 π, 32 δ, 10 φ", "spin": 1, "S²": 1.75, "highest_filled_level_eV": -3.95, "dipole_D": -0.48, "spin_in_other_methods": {"LDA": 3, "PBE0": 3, "ωB97M-V": 3, "Hartree–Fock": 3, "MP2": 3, "CCSD(T)": 3}, "next_configuration_eV": 0.81, "starts_tried": 18}, {"distance_Å": 0.5, "screening": 0.0314, "electrons": "54 σ, 64 π, 32 δ, 9 φ", "spin": 1, "S²": 0.75, "highest_filled_level_eV": -4.12, "dipole_D": 1.36, "next_configuration_eV": 0.35, "starts_tried": 16}, {"distance_Å": 0.6, "screening": 0.0197, "electrons": "54 σ, 64 π, 32 δ, 9 φ", "spin": 1, "S²": 0.76, "highest_filled_level_eV": -1.51, "dipole_D": 2.4, "next_configuration_eV": 0.64, "starts_tried": 11}, {"distance_Å": 0.7, "screening": 0.0129, "electrons": "54 σ, 65 π, 32 δ, 8 φ", "spin": 1, "S²": 0.76, "highest_filled_level_eV": -2.2, "dipole_D": 2.56, "starts_tried": 9}, {"distance_Å": 0.8, "screening": 0.00866, "electrons": "54 σ, 65 π, 32 δ, 8 φ", "spin": 1, "S²": 0.76, "highest_filled_level_eV": -2.79, "dipole_D": 2.36, "starts_tried": 7}, {"distance_Å": 0.9, "screening": 0.00592, "electrons": "54 σ, 65 π, 32 δ, 8 φ", "spin": 1, "S²": 0.76, "highest_filled_level_eV": -3.77, "dipole_D": 1.93, "starts_tried": 10}, {"distance_Å": 1.0, "screening": 0.00412, "electrons": "54 σ, 65 π, 32 δ, 8 φ", "spin": 1, "S²": 0.76, "highest_filled_level_eV": -4.84, "dipole_D": 1.05, "next_configuration_eV": 0.77, "starts_tried": 11}, {"distance_Å": 1.1, "screening": 0.0029, "electrons": "54 σ, 65 π, 32 δ, 8 φ", "spin": 1, "S²": 0.76, "highest_filled_level_eV": -5.09, "dipole_D": 0.34, "spin_in_other_methods": {"Hartree–Fock": 3}, "next_configuration_eV": 0.42, "starts_tried": 14}, {"distance_Å": 1.2, "screening": 0.00204, "electrons": "54 σ, 65 π, 32 δ, 8 φ", "spin": 1, "S²": 0.76, "highest_filled_level_eV": -4.63, "dipole_D": 0.42, "spin_in_other_methods": {"Hartree–Fock": 3}, "next_configuration_eV": 0.74, "starts_tried": 29}, {"distance_Å": 1.3, "screening": 0.00143, "electrons": "54 σ, 65 π, 32 δ, 8 φ", "spin": 1, "S²": 0.76, "highest_filled_level_eV": -4.1, "dipole_D": 0.72, "spin_in_other_methods": {"Hartree–Fock": 3}, "starts_tried": 31}, {"distance_Å": 1.4, "screening": 0.000996, "electrons": "55 σ, 64 π, 32 δ, 8 φ", "spin": 1, "S²": 0.76, "highest_filled_level_eV": -3.77, "dipole_D": 0.98, "next_configuration_eV": 0.12, "starts_tried": 27}, {"distance_Å": 1.5, "screening": 0.000671, "electrons": "55 σ, 64 π, 32 δ, 8 φ", "spin": 1, "S²": 0.76, "highest_filled_level_eV": -4.41, "dipole_D": 1.1, "starts_tried": 24}, {"distance_Å": 1.6, "screening": 0.00044, "electrons": "55 σ, 64 π, 32 δ, 8 φ", "spin": 1, "S²": 0.76, "highest_filled_level_eV": -4.93, "dipole_D": 1.24, "starts_tried": 24}, {"distance_Å": 1.8, "screening": 0.00016, "electrons": "55 σ, 64 π, 32 δ, 8 φ", "spin": 1, "S²": 0.76, "highest_filled_level_eV": -4.51, "dipole_D": 1.36, "next_configuration_eV": 0.16, "starts_tried": 32}, {"distance_Å": 2.0, "screening": 4.84e-06, "electrons": "56 σ, 64 π, 31 δ, 8 φ", "spin": 1, "S²": 0.77, "highest_filled_level_eV": -5.21, "dipole_D": 0.67, "next_configuration_eV": 0.62, "starts_tried": 29}, {"distance_Å": 2.2, "screening": -6.87e-05, "electrons": "56 σ, 64 π, 31 δ, 8 φ", "spin": 1, "S²": 0.8, "highest_filled_level_eV": -4.95, "dipole_D": 1.19, "next_configuration_eV": 0.72, "starts_tried": 26}, {"distance_Å": 2.4, "screening": -9.67e-05, "electrons": "56 σ, 64 π, 31 δ, 8 φ", "spin": 1, "S²": 0.9, "highest_filled_level_eV": -4.72, "dipole_D": 1.72, "next_configuration_eV": 0.75, "starts_tried": 28}]}, "convergence_with_the_basis": [{"distance_Å": 0.6, "r²SCAN_eV": {"double_zeta": 3024.9, "triple_zeta": 2983.2, "quadruple_zeta": 2974.5}, "triple_over_quadruple_in_%": 0.3}, {"distance_Å": 1.1, "r²SCAN_eV": {"double_zeta": 245.4, "triple_zeta": 239.8, "quadruple_zeta": 237.8}, "triple_over_quadruple_in_%": 0.8}, {"distance_Å": 1.6, "r²SCAN_eV": {"double_zeta": 25.75, "triple_zeta": 24.98, "quadruple_zeta": 24.82}, "triple_over_quadruple_in_%": 0.6}, {"distance_Å": 1.8, "r²SCAN_eV": {"double_zeta": 8.408, "triple_zeta": 8.06, "quadruple_zeta": 7.977}, "triple_over_quadruple_in_%": 1.0}], "against_VASP": {"about": "How close VASP's PAW files can come. These are other runs than those above: r²SCAN without spin and with Fermi smearing of 0.3 eV, for the pair and its atoms, so that both codes treat spin and occupations alike. The values are free energies. VASP had its PBE-made files, a cubic box of 11 Å and the stated cutoff. Its error is against PySCF with all electrons, and includes those of its frozen cores, its overlapping spheres, its cutoff and its box, and that of PySCF's basis. The box's reached 3.5% in tests with Cs, at 3 eV. VASP's error is given as a percentage only where the all-electron repulsion is over 3 eV. A null is a run that didn't converge or finish, as VASP's may not where its spheres overlap far.", "values": [{"distance_Å": 1.2, "all_electrons_eV": 153.9, "VASP_eV": {"Ir and Pb at 400 eV": 32.67, "Ir and Pb_d at 400 eV": 77.34, "Ir_sv_GW and Pb_sv_GW at 900 eV": 172.6}, "error_in_%": {"Ir and Pb at 400 eV": -78.8, "Ir and Pb_d at 400 eV": -49.8, "Ir_sv_GW and Pb_sv_GW at 900 eV": 12.1}}, {"distance_Å": 1.3, "all_electrons_eV": 99.28, "VASP_eV": {"Ir and Pb at 400 eV": 23.76, "Ir and Pb_d at 400 eV": 53.84, "Ir_sv_GW and Pb_sv_GW at 900 eV": 108.3}, "error_in_%": {"Ir and Pb at 400 eV": -76.1, "Ir and Pb_d at 400 eV": -45.8, "Ir_sv_GW and Pb_sv_GW at 900 eV": 9.1}}, {"distance_Å": 1.4, "all_electrons_eV": 63.74, "VASP_eV": {"Ir and Pb at 400 eV": 17.18, "Ir and Pb_d at 400 eV": 37.6, "Ir_sv_GW and Pb_sv_GW at 900 eV": 67.49}, "error_in_%": {"Ir and Pb at 400 eV": -73.0, "Ir and Pb_d at 400 eV": -41.0, "Ir_sv_GW and Pb_sv_GW at 900 eV": 5.9}}, {"distance_Å": 1.5, "all_electrons_eV": 40.12, "VASP_eV": {"Ir and Pb at 400 eV": 12.1, "Ir and Pb_d at 400 eV": 25.89, "Ir_sv_GW and Pb_sv_GW at 900 eV": 41.55}, "error_in_%": {"Ir and Pb at 400 eV": -69.8, "Ir and Pb_d at 400 eV": -35.5, "Ir_sv_GW and Pb_sv_GW at 900 eV": 3.6}}, {"distance_Å": 1.6, "all_electrons_eV": 24.41, "VASP_eV": {"Ir and Pb at 400 eV": 7.992, "Ir and Pb_d at 400 eV": 17.16, "Ir_sv_GW and Pb_sv_GW at 900 eV": 24.97}, "error_in_%": {"Ir and Pb at 400 eV": -67.3, "Ir and Pb_d at 400 eV": -29.7, "Ir_sv_GW and Pb_sv_GW at 900 eV": 2.3}}, {"distance_Å": 1.8, "all_electrons_eV": 7.05, "VASP_eV": {"Ir and Pb at 400 eV": 1.817, "Ir and Pb_d at 400 eV": 5.582, "Ir_sv_GW and Pb_sv_GW at 900 eV": 7.143}, "error_in_%": {"Ir and Pb at 400 eV": -74.2, "Ir and Pb_d at 400 eV": -20.8, "Ir_sv_GW and Pb_sv_GW at 900 eV": 1.3}}, {"distance_Å": 2.0, "all_electrons_eV": -0.515, "VASP_eV": {"Ir and Pb at 400 eV": -1.967, "Ir and Pb_d at 400 eV": -0.644, "Ir_sv_GW and Pb_sv_GW at 900 eV": -0.507}}, {"distance_Å": 2.2, "all_electrons_eV": -3.468, "VASP_eV": {"Ir and Pb at 400 eV": -3.81, "Ir and Pb_d at 400 eV": -3.437, "Ir_sv_GW and Pb_sv_GW at 900 eV": -3.471}}, {"distance_Å": 2.4, "all_electrons_eV": -4.263, "VASP_eV": {"Ir and Pb at 400 eV": -4.34, "Ir and Pb_d at 400 eV": -4.243, "Ir_sv_GW and Pb_sv_GW at 900 eV": -4.266}}]}, "notes_on_the_results": {"doubts": ["At 2.4 Å a coupled-cluster amplitude is over 0.25, so one determinant describes the pair poorly, and MP2 and CCSD(T) are less sure there."]}, "run_times": ["a free atom's levels in PySCF, in r²SCAN and then Hartree–Fock, to choose its frozen core, 2 runs (1 atoms): 9 to 10 s each on 16 vCPUs (AMD EPYC).", "all-electron runs of a free atom in PySCF: a search of its configurations in r²SCAN, and then LDA, PBE0, ωB97M-V, Hartree–Fock, MP2 and CCSD(T), 2 runs (1 atoms): 84 to 340 s each on 16 vCPUs (AMD EPYC).", "all-electron runs of the pair at each distance in PySCF: a search of its configurations in r²SCAN, and then LDA, PBE0, ωB97M-V, Hartree–Fock, MP2 and CCSD(T) (2 atoms): 12,691 s on 32 vCPUs (AMD EPYC).", "a search of the pair's configurations, in all-electron Hartree–Fock in PySCF (2 atoms): 12,302 s on 32 vCPUs (AMD EPYC).", "all-electron runs of a free atom in PySCF, from each high-spin filling of its s and d orbitals: r²SCAN, LDA, PBE0, ωB97M-V, Hartree–Fock, MP2 and CCSD(T) (1 atoms): 779 s on 16 vCPUs (AMD EPYC).", "all-electron r²SCAN single points without spin in PySCF, of the pair and its atoms (2 atoms): 685 s on 16 vCPUs (AMD EPYC)."]}